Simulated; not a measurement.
{"formula": "Cs2YAcS4", "space_group": "P2/m", "property": "effective masses", "method": {"name": "r²SCAN+rVV10 without spin–orbit coupling or phonons, as the bare bands' conductivity masses, averaged over each edge's carriers at 300 K", "program": "The DFT code and BoltzTraP2 26.3.1", "known_error": "In our tests against HSE06 with spin–orbit coupling, r²SCAN's mean masses were 8% off for the electrons of 12 semiconductors and 13% off for the holes of nine, which were mostly too light."}, "notes": ["A carrier's mass is the harmonic mean over directions.", "The distance to the next band is the least at one k-point, among the states within 0.1 eV of the edge.", "Spin–orbit coupling on its heavy atoms can change the masses markedly.", "Coordinates of k are in the reciprocal axes of the conventional cell.", "The remaining notes are on the crystal's structure and ground state.", "The gap in r²SCAN+rVV10 is typically 20 to 30% too narrow, by our tests."], "caution": "Some of these results are doubtful; see the notes after them.", "structure": {"cell": {"a": 7.393, "b": 4.256, "c": 8.409, "beta": 106.87}, "sites": [["Cs", "1a", 0, 0, 0], ["Cs", "1e", 0.5, 0.5, 0], ["Y", "1f", 0, 0.5, 0.5], ["Ac", "1g", 0.5, 0, 0.5], ["S", "2m", 0.2118, 0, 0.685], ["S", "2n", 0.2502, 0.5, 0.3085]], "relaxed_in": "r²SCAN+rVV10", "starting_structure": "a calculated one from the Alexandria database"}, "values": {"electron_mass_mₑ": 0.54, "electron_masses_by_direction_mₑ": {"along b": 0.47, "at 12° from the normal to the bc plane": 0.54, "at 12° from c": 0.62}, "electron_density_of_states_mass_mₑ": 0.97, "effective_density_of_conduction_states_at_300_K_per_cm3": 2.4e+19, "conduction_bottom_at": "Γ", "distance_to_the_next_conduction_band_eV": 0.0, "hole_mass_mₑ": 1.3, "hole_masses_by_direction_mₑ": {"at 16° from a": 0.72, "along b": 1.8, "at 16° from the normal to the ab plane": 3.1}, "hole_density_of_states_mass_mₑ": 2.0, "effective_density_of_valence_states_at_300_K_per_cm3": 7.1e+19, "valence_top_at": "Γ", "distance_to_the_next_valence_band_eV": 0.0}, "ground_state": {"method": "r²SCAN+rVV10", "program": "dft", "energy_above_hull_meV_per_atom": 27, "magnetic_order": "none"}, "notes_on_the_results": {"notes": ["With spin–orbit coupling the valence top is at the zone-boundary point k = (0.5, 0.5, −0.5), so the holes' masses may differ from these."]}, "run_times": {"this_property": ["r²SCAN+rVV10 single point with band energies (8 atoms, 36 k-points, bands at 64 k-points): 30 s on 4 vCPUs (Intel Xeon).", "r²SCAN+rVV10 single point with band energies, 5 runs (8 atoms, 36 k-points): from 11 s (bands at 121 k-points) to 24 s (bands at 285 k-points) on 16 vCPUs, summing to 96 s.", "BoltzTraP2, band interpolation and Boltzmann transport (8 atoms, 7 bands, 699 irreducible k-points): 31 s on 4 vCPUs (Intel Xeon).", "Together these used 30 vCPU-minutes."]}}